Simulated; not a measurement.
{"formula": "Ba5Ga5Sb", "space_group": "P-6m2", "property": "optical response and colour of a metal", "method": {"name": "r²SCAN", "program": "dft", "known_error": "In our tests on 21 metals, its reflectance near 633 nm missed the measured one by 4 percentage points in the median, but by 19 to 28 in copper, TiN and AuAl₂, and in an earlier test by 38 in VN."}, "notes": ["The spectrum is that of independent particles, without local fields or spin–orbit coupling. The free electrons' damping isn't calculated, but taken as 0.1 eV. The transitions between bands are smeared by 0.1 eV, and their lifetimes, which would smooth peaks and dips, are left out.", "A reflectance is a flat surface's at normal incidence, and the colour is that of its mirror reflection in daylight. They and ε are means over polarisations. The film is free-standing and has that mean ε, and the sunlight is AM1.5G. The sphere is far smaller than the wavelength, and a value for a range is a mean over photon energy. The dip is the lowest clear local minimum from 390 to 750 nm, and its place is only rough.", "The lowest plasmon is taken as the first energy at which ε₁ rises through zero with an ε₂ under 2, or under 5 if that zero is sharp. The strongest peak of energy loss can lie far higher. Over 8 eV ε₁ often grazes zero, so the plasmon can be many eV wide, and another zero could have counted. Its energy hasn't been tested against measurement."], "values": {"unscreened_plasma_energy_of_free_electrons_eV": 1.42, "least_unscreened_plasma_energy_over_polarisations_eV": 1.23, "polarisation_of_plasmon_and_onset": "across c", "lowest_plasmon_eV": 10.15, "interband_onset_eV": null, "reflectance_percent": {"450 nm": 48, "550 nm": 47, "633 nm": 51, "650 nm": 52}, "permittivity_at_633_nm": {"ε1": 1.1, "ε2": 19}, "dip_in_reflectance": {"wavelength_nm": 420, "reflectance_percent": 45}, "interband_ε2": {"0.5 eV": 20, "0.75 eV": 11, "1 eV": 21, "1.25 eV": 28, "1.5 eV": 27, "2 eV": 17, "3 eV": 14, "5 eV": 4.7}, "colour_CIELAB": {"L*": 75, "a*": 2, "b*": 0, "C*": 2}, "sunlight_absorbed_by_an_opaque_piece_percent": 49, "daylight_through_a_10_nm_film_percent": 28, "width_of_hyperbolic_range_eV": 0.0, "absorption_of_a_small_sphere_in_water_um2_per_um3": {"400 to 700 nm": 15, "700 to 1350 nm": 3.9}, "mean_interband_ε2_from_800_to_2500_nm": 21}, "structure": {"cell": {"a": 5.991, "c": 10.937}, "sites": [["Ba", "1a", 0, 0, 0], ["Ba", "2h", "1/3", "2/3", 0.3283], ["Ba", "2i", "2/3", "1/3", 0.2177], ["Ga", "2g", 0, 0, 0.3251], ["Ga", "3k", 0.8192, 0.1808, 0.5], ["Sb", "1c", "1/3", "2/3", 0]], "relaxed_in": "r²SCAN", "starting_structure": "a calculated one, made by putting other elements into a structure from the Materials Project or the Crystallography Open Database and relaxing it with the learned potential PET-OMat"}, "ground_state": {"method": "r²SCAN", "program": "dft", "energy_above_hull_meV_per_atom": 16, "magnetic_order": "none"}, "notes_on_the_results": {"notes": ["The free electrons' plasma energy is 1.42 eV (1.5 across c and 1.2 along c). The plasmon is given for light polarised across c, where the crystal conducts best. That polarisation's ε₁ first rises through zero at 0.15 eV, but with an ε₂ of 83 that is too damped to count as a plasmon. The lowest zero that is sharp, or has little loss, is the plasmon at 10.15 eV.", "Up to 8 eV, the mean ε₂ of the transitions between bands has a local peak of 28 at 1.4 eV. For light polarised across c, the ε₂ of the transitions between bands is already over 1 at 0.3 eV, the lowest energy that is looked at, so no onset is given. A clear window, in which it stays under 1 just above the plasmon, is looked for only where the plasmon lies under 5 eV.", "At 633 nm, by axis, ε is −0.22 + 20i across c and 3.6 + 17i along c. Depending on the polarisation, it reflects 54% across c and 47% along c, a contrast of 6 points by the unrounded values.", "The absorption of a small sphere of it in water has no strong, clear peak between 0.5 and 5 eV, but rises to 112 μm² per μm³ by 5 eV. The sphere's plasmon needs ε₁ near −3.5 and a small ε₂.", "From 3.10 eV to 3.42 eV, ε₁ is negative for one polarisation and positive for another, and that is the widest of several such stretches. But to count as hyperbolic it has to be larger in size than ε₂ in both, and no such range is 0.05 eV wide. Within that stretch it comes nearest at 3.28 eV, where ε is −1.9 + 14i across c and 2.3 + 15i along c."]}, "run_times": {"this_property": ["r²SCAN single point with independent-particle optics (11 atoms, 256 k-points, 184 bands, k·p interpolation between the k-points): 2.5 min on 4 vCPUs (AMD EPYC)."]}}